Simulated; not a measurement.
{"subject": "A step of wet etching: the Ge–Si bond of GeH₂(SiH₃)–SiH₃, attacked in water by HF with HCl, with 3 further water molecules", "context": "The cluster is a free molecule that stands for one site of SiGe, with no lattice to hold it. The etchant is met in HF–HCl cleans. Clusters and etchants are crossed systematically, so this needn't be a workable etch, and one step's rate isn't a film's etch rate.", "cluster_smiles": "[SiH3][GeH2:1][SiH3:2]", "etchant_smiles": "[FH:3].Cl", "numbered_atoms": "1 is the centre, 2 leaves it, and 3 or an atom like it attacks. Protons on N, O, S and halogens are free to move, so the names are of the starting forms.", "total_charge": 0, "method": {"search": "A learned potential (OrbMol-v2), with a correction for the solvent that we fitted to DFT, searched at random for the complexes, intermediates and saddles, with protons passing directly or by way of the other molecules. It kept only paths on which the named etchant breaks the named bond, though a water may bind the centre too, and which leave the cluster's other bonds whole. So an attack by another of the molecules, on another bond or on a capping group may be faster. Most of that search ran on a quicker network that we taught to copy the potential, which then refined the lowest. All structures are closed shells, so no path by way of radicals, or of the solid's own electrons and holes, was searched.", "structures_and_vibrations": "B3LYP-D4 in PySCF, in a C-PCM continuum of water with SMD's radii (but at least 2 Å for metals), then converged the lowest candidates, followed each saddle downhill to both its ends by relaxations in short steps, and gave the vibrations, by differences of its forces. Its basis is def2-SVP on H to F, and def2-TZVP on heavier atoms without the main groups' f functions, with diffuse functions on N, chalcogens and halogens. Every structure, vibration and energy here is from DFT or beyond. ", "energies": "Final energies are single points by PySCF, in the def2-TZVPD basis with density fitting, in SMD's continuum of water at 25 °C, with SMD18's radii for Br and I and at least 2 Å for each metal. Elements past Kr have def2's scalar-relativistic core potentials, and there is no other relativity, no spin–orbit coupling and no counterpoise correction. The second continuum is C-PCM, with 1.2 times the van der Waals radii (1.32 Å for H, and at least 2.4 Å for metals) and no surface tensions. The values in a vacuum are on the same structures. There most ions with two or more negative charges don't bind their last electrons, which only the basis holds in. CCSD(T) is a composite estimate of its basis limit in a vacuum, with ωB97M-V's solvation energy added: Hartree–Fock in quadruple zeta, MP2's correlation extrapolated from triple and quadruple zeta (both by PySCF), and Psi4's DLPNO-CCSD(T) less its local MP2 in triple zeta, with its normal cut-offs, but for a tight one on pairs and looser ones on triples. The bases are jun-cc-pV(n+d)Z for H, B to F and Al to Cl, cc-pwCVnZ for the d block, and aug-cc-pwCVnZ less its highest diffuse shell for the heavier p block, with core potentials from Cu on. The d block's outer cores and the heavier p block's d shells are correlated, and other cores are frozen. On 14 small reactions of ours, the local approximation was 0.014 eV (0.6% of their mean size) from canonical CCSD(T) on average, and at most 0.04 eV (3%), and bound every complex a little too weakly.", "charges_and_bond_orders": "Charges, Wiberg's bond orders (both in intrinsic atomic orbitals) and frontier levels are ωB97M-V's in SMD. Atoms are numbered by their lines in that point's own structure, and angles are in degrees.", "free_energies": "A free energy adds to each method's energy the zero-point and thermal terms of a rigid rotor and harmonic oscillator, with Grimme's free-rotor entropy for soft modes, at 1 mol/L. Each state is the lowest arrangement that was found for it, with no symmetry number or entropy of conformers, so values are for one bond. Changes of conformer and of hydrogen bonds, the moves of protons away from an intermediate's centre or within the reactants' and products' complexes, and a metal's uptake of water are all taken to be fast.", "barriers_and_rates": "The barrier is the largest rise in free energy along the path, from the separate reactants, their complex, or any intermediate that is reached before that rise's top. B3LYP-D4, with estimated thermal terms, judges which minima off the path are so reached. But where such a minimum seemed deep enough to raise the barrier, and its way in lay within about 30 kJ/mol of that top, ωB97M-V at 25 °C settles it for all methods. Every method's barrier is along the path that is lowest by ωB97M-V, which needn't be its own lowest. Rates are Eyring's, with no tunnelling or recrossing. The continuum is that of pure water at 25 °C at every temperature, which is a rough stand-in for a hot or concentrated bath, and its own entropy is counted in the energy. Bringing molecules together costs a gas's entropy here, so a barrier from the separate reactants probably grows too fast with temperature, by roughly 15 kJ/mol in 100 K, and these rates give no reliable activation energy."}, "known_errors": "These calculations missed their check against measurements, in every method. On 31 measured rates of molecules in water, ωB97M-V's barriers are 13 kJ/mol (17%) off on average, which is over a hundredfold in rate. It orders 49 of 53 clearly different pairs of molecules' rates rightly, but its differences are about as far off as the measured ones are large. Against 19 etch rates of Si, Ge and their compounds, each taken as one site's barrier, it's 27 kJ/mol (30%) off, and orders only 16 of 21 clear pairs rightly, so it doesn't predict selectivities. Its 22 activation energies are 30 kJ/mol (51%) too low on average. No molecule tested an oxidation, fluoride's attack on Si, or any bond of Si or Ge but Si–O, and nothing tested HfO₂, ZrO₂, a low-k film or any III–V compound but AlN. For bonds of Ge, ωB97M-V rightly makes SiGe slower than Si in TMAH, but with a barrier 40 kJ/mol (46%) too high. That of Ge in H₂O₂ is 57 (83%) too high, which wrongly makes it slower than Si there, though it really etches far faster. In our own tests, three new searches in place of the one, with an earlier and less thorough way of following them up, moved 102 barriers by 4 kJ/mol (6%) on average, 13 of them by over 10, and by at most 26. Converging and vibrating the structures again in a triple-zeta basis on every atom moved 21 smaller cases' barriers by 1.2 kJ/mol (1.4%) on average, and by at most 4. The forces leave out the grid's response. Adding it, on a finer grid, moved 34 structures' free energies by 0.3 kJ/mol on average (0.4% of a typical barrier), and by at most 3.", "separate_reactants": {"about": "The zero of every level is the cluster alone at 1 mol/L, and the etchant together with its waters at 1 mol/L, each in the continuum. That leaves out the coming together of Cl⁻, H₃O⁺ and HF from a dilute bath, whose free energy is +45 kJ/mol by ωB97M-V at 1 mol/L, from three waters round each.", "cluster": {"centre": "Ge2", "centre's_charge": 0.05, "centre's_neighbours": [{"atoms": "Ge2–Si3", "group": "SiH₃, which leaves", "length_ang": 2.391, "bond_order": 1.0, "charge": 0.44}, {"atoms": "Ge2–Si1", "group": "SiH₃", "length_ang": 2.391, "bond_order": 1.0, "charge": 0.44, "angle_from_the_leaving_atom": 111}, {"atoms": "Ge2–H7", "group": "H", "length_ang": 1.545, "bond_order": 0.97, "charge": -0.07, "angle_from_the_leaving_atom": 109}, {"atoms": "Ge2–H8", "group": "H", "length_ang": 1.545, "bond_order": 0.97, "charge": -0.07, "angle_from_the_leaving_atom": 109}], "highest_filled_eV": -9.633, "lowest_empty_eV": 1.108}, "etchant_with_its_waters": {"molecules": "Cl⁻ + HF + H₃O⁺ + 2 H₂O", "highest_filled_eV": -9.801, "imaginary_modes_counted_as_real_per_cm": ["38i"]}}, "mechanism": "direct: no adduct of the new group was found to lie on the path", "lowest_path_found": [{"point": "the reactants' complex", "molecules": "GeSi₂H₈ + HF + Cl⁻ + H₃O⁺ + 2 H₂O", "free_energy_at_25_C_kJ_per_mol": {"ωB97M-V": 30.3, "PBE0-D3(BJ)": 29.4, "r²SCAN-D4": 30.8, "LC-ωPBE-D3(BJ)": 28.5, "ωB97M-V in C-PCM": 41.5}, "energy_without_thermal_terms_by_ωB97M-V_kJ_per_mol": -22.0, "centre": "Ge2", "centre's_charge": 0.05, "centre's_neighbours": [{"atoms": "Ge2–Si3", "group": "SiH₃, which leaves", "length_ang": 2.39, "bond_order": 1.0, "charge": 0.44}, {"atoms": "Ge2–Si1", "group": "SiH₃", "length_ang": 2.393, "bond_order": 1.0, "charge": 0.43, "angle_from_the_leaving_atom": 111}, {"atoms": "Ge2–H12", "group": "H", "length_ang": 1.546, "bond_order": 0.97, "charge": -0.07, "angle_from_the_leaving_atom": 109}, {"atoms": "Ge2–H13", "group": "H", "length_ang": 1.54, "bond_order": 0.97, "charge": -0.07, "angle_from_the_leaving_atom": 110}]}, {"point": "saddle 1", "what": "Between the two ends of its descents, Ge2–F4 forms, Ge2–Si3 breaks, H17 moves from F4 to O6, H18 moves from Cl5 to Si3 and H20 moves from O6 to O7.", "unstable_mode_per_cm": "984i", "that_mode_mostly_changes": ["Cl5–H18", "Si3–H18"], "free_energy_at_25_C_kJ_per_mol": {"ωB97M-V": 172.9, "PBE0-D3(BJ)": 170.7, "r²SCAN-D4": 163.7, "LC-ωPBE-D3(BJ)": 178.8, "ωB97M-V in C-PCM": 172.2}, "energy_without_thermal_terms_by_ωB97M-V_kJ_per_mol": 133.0, "centre": "Ge2", "centre's_charge": 0.28, "centre's_neighbours": [{"atoms": "Ge2–Si3", "group": "SiH₄, which leaves", "length_ang": 2.624, "bond_order": 0.51, "charge": 0.53}, {"atoms": "Ge2–Si1", "group": "SiH₃", "length_ang": 2.391, "bond_order": 0.96, "charge": 0.47, "angle_from_the_leaving_atom": 94}, {"atoms": "Ge2–F4", "group": "FH", "length_ang": 2.73, "bond_order": 0.06, "charge": -0.56, "hydrogen_bonds_accepted": 0, "angle_from_the_leaving_atom": 161}, {"atoms": "Ge2–H12", "group": "H", "length_ang": 1.535, "bond_order": 0.95, "charge": -0.04, "angle_from_the_leaving_atom": 91}, {"atoms": "Ge2–H13", "group": "H", "length_ang": 1.528, "bond_order": 0.95, "charge": -0.04, "angle_from_the_leaving_atom": 119}], "other_changing_bonds": [{"atoms": "Si3–H18", "length_ang": 1.771, "bond_order": 0.4}, {"atoms": "F4–H17", "length_ang": 1.027, "bond_order": 0.54}, {"atoms": "Cl5–H18", "length_ang": 1.723, "bond_order": 0.29}, {"atoms": "O6–H17", "length_ang": 1.38, "bond_order": 0.28}], "other_imaginary_modes_counted_as_real_per_cm": ["7i"]}, {"point": "the products' complex", "molecules": "GeSiH₅F + SiH₄ + Cl⁻ + H₃O⁺ + 2 H₂O", "free_energy_at_25_C_kJ_per_mol": {"ωB97M-V": 14.4, "PBE0-D3(BJ)": 39.0, "r²SCAN-D4": 31.3, "LC-ωPBE-D3(BJ)": 28.0, "ωB97M-V in C-PCM": 22.1}, "energy_without_thermal_terms_by_ωB97M-V_kJ_per_mol": -37.0, "centre": "Ge2", "centre's_charge": 0.7, "centre's_neighbours": [{"atoms": "Ge2–Si3", "group": "SiH₄, which leaves", "length_ang": 4.206, "bond_order": 0, "charge": 0.58}, {"atoms": "Ge2–Si1", "group": "SiH₃", "length_ang": 2.4, "bond_order": 0.97, "charge": 0.43}, {"atoms": "Ge2–F4", "group": "F", "length_ang": 1.847, "bond_order": 0.54, "charge": -0.56, "hydrogen_bonds_accepted": 1}, {"atoms": "Ge2–H12", "group": "H", "length_ang": 1.537, "bond_order": 0.95, "charge": -0.08}, {"atoms": "Ge2–H13", "group": "H", "length_ang": 1.535, "bond_order": 0.95, "charge": -0.07}]}], "barrier": {"at_25_C_kJ_per_mol": {"ωB97M-V": 172.9, "PBE0-D3(BJ)": 170.7, "r²SCAN-D4": 163.7, "LC-ωPBE-D3(BJ)": 178.8, "ωB97M-V in C-PCM": 172.2}, "range_over_the_methods_kJ_per_mol": 15.1, "that_range_as_percent_of_ωB97M-V's_barrier": 9, "by_ωB97M-V_it_runs": "from the separate reactants to saddle 1", "its_parts_by_ωB97M-V_kJ_per_mol": {"energy_in_a_vacuum": 84.8, "the_continuum": 48.2, "zero_point_energy": -5.0, "thermal_enthalpy": 6.3, "minus_T_times_entropy": 38.6}, "the_same_rise_by_the_structures'_B3LYP-D4_kJ_per_mol": 171.4}, "rates": [{"celsius": 25, "barrier_by_ωB97M-V_kJ_per_mol": 172.9, "log10_of_the_rate_per_second_with_1_mol_per_L_of_etchant_with_its_parts_together": {"ωB97M-V": -17.5, "PBE0-D3(BJ)": -17.1, "r²SCAN-D4": -15.9, "LC-ωPBE-D3(BJ)": -18.5, "ωB97M-V in C-PCM": -17.4}}, {"celsius": 80, "barrier_by_ωB97M-V_kJ_per_mol": 180.6, "log10_of_the_rate_per_second_with_1_mol_per_L_of_etchant_with_its_parts_together": {"ωB97M-V": -13.8, "PBE0-D3(BJ)": -13.5, "r²SCAN-D4": -12.5, "LC-ωPBE-D3(BJ)": -14.7, "ωB97M-V in C-PCM": -13.7}}], "another_path": {"mechanism": "dissociative: the bond breaks before the new group binds", "points": ["the reactants' complex", {"point": "saddle 2", "what": "Between the two ends of its descents, Ge2–Si3 breaks and H18 moves from Cl5 to Si3.", "unstable_mode_per_cm": "1001i", "that_mode_mostly_changes": ["Cl5–H18", "Si3–H18"], "free_energy_at_25_C_kJ_per_mol": {"ωB97M-V": 173.4, "PBE0-D3(BJ)": 168.8, "r²SCAN-D4": 164.4, "LC-ωPBE-D3(BJ)": 178.7, "ωB97M-V in C-PCM": 179.0}, "energy_without_thermal_terms_by_ωB97M-V_kJ_per_mol": 131.1, "centre": "Ge2", "centre's_charge": 0.24, "centre's_neighbours": [{"atoms": "Ge2–Si3", "group": "SiH₄, which leaves", "length_ang": 2.621, "bond_order": 0.5, "charge": 0.6}, {"atoms": "Ge2–Si1", "group": "SiH₃", "length_ang": 2.393, "bond_order": 0.96, "charge": 0.48, "angle_from_the_leaving_atom": 130}, {"atoms": "Ge2–H12", "group": "H", "length_ang": 1.534, "bond_order": 0.95, "charge": -0.04, "angle_from_the_leaving_atom": 92}, {"atoms": "Ge2–H13", "group": "H", "length_ang": 1.539, "bond_order": 0.95, "charge": -0.04, "angle_from_the_leaving_atom": 90}], "other_changing_bonds": [{"atoms": "Si3–H18", "length_ang": 1.801, "bond_order": 0.36}, {"atoms": "Cl5–H18", "length_ang": 1.755, "bond_order": 0.26}]}, {"point": "intermediate 1", "what": "an intermediate with the bond broken and nothing in its place", "molecules": "GeSiH₅⁺ + SiH₄ + HF + Cl⁻ + 3 H₂O", "free_energy_at_25_C_kJ_per_mol": {"ωB97M-V": 123.9, "PBE0-D3(BJ)": 147.5, "r²SCAN-D4": 145.5, "LC-ωPBE-D3(BJ)": 141.2, "ωB97M-V in C-PCM": 133.1}, "energy_without_thermal_terms_by_ωB97M-V_kJ_per_mol": 74.3, "centre": "Ge2", "centre's_charge": 0.52, "centre's_neighbours": [{"atoms": "Ge2–Si3", "group": "SiH₄, which leaves", "length_ang": 3.155, "bond_order": 0.16, "charge": 0.79}, {"atoms": "Ge2–Si1", "group": "SiH₃", "length_ang": 2.397, "bond_order": 0.97, "charge": 0.5, "angle_from_the_leaving_atom": 97}, {"atoms": "Ge2–H12", "group": "H", "length_ang": 1.537, "bond_order": 0.95, "charge": -0.04, "angle_from_the_leaving_atom": 90}, {"atoms": "Ge2–H13", "group": "H", "length_ang": 1.528, "bond_order": 0.97, "charge": -0.02, "angle_from_the_leaving_atom": 108}]}, {"point": "held point 1", "what": "No lower saddle was found for this part, in which Ge2–F4 forms and H17 moves from F4 to O8. In its place this is the structure relaxed with Ge2–F4 held apart, from which DFT falls to the bonded side when it's let go.", "force_left_on_that_bond_eV_per_ang": 0.13, "free_energy_at_25_C_kJ_per_mol": {"ωB97M-V": 125.1, "PBE0-D3(BJ)": 149.1, "r²SCAN-D4": 146.3, "LC-ωPBE-D3(BJ)": 143.7, "ωB97M-V in C-PCM": 131.9}, "energy_without_thermal_terms_by_ωB97M-V_kJ_per_mol": 73.3, "centre": "Ge2", "centre's_charge": 0.51, "centre's_neighbours": [{"atoms": "Ge2–Si3", "group": "SiH₄, which leaves", "length_ang": 3.138, "bond_order": 0.16, "charge": 0.79}, {"atoms": "Ge2–Si1", "group": "SiH₃", "length_ang": 2.394, "bond_order": 0.96, "charge": 0.51, "angle_from_the_leaving_atom": 112}, {"atoms": "Ge2–F4", "group": "FH", "length_ang": 3.366, "bond_order": 0, "charge": -0.59, "hydrogen_bonds_accepted": 0, "angle_from_the_leaving_atom": 151}, {"atoms": "Ge2–H12", "group": "H", "length_ang": 1.538, "bond_order": 0.95, "charge": -0.04, "angle_from_the_leaving_atom": 96}, {"atoms": "Ge2–H13", "group": "H", "length_ang": 1.525, "bond_order": 0.97, "charge": -0.03, "angle_from_the_leaving_atom": 83}]}, "the products' complex"], "barrier_at_25_C_kJ_per_mol": {"ωB97M-V": 173.4, "PBE0-D3(BJ)": 168.8, "r²SCAN-D4": 164.4, "LC-ωPBE-D3(BJ)": 178.7, "ωB97M-V in C-PCM": 179.0}}, "net_reaction": {"about": "That bond's reaction with the neutral reagent, between separate molecules in the continuum with no explicit water, each at 1 mol/L but for water, which is pure. Against eight measured equilibria, ωB97M-V's net reactions are 28 kJ/mol (109%) too favourable for the four in which HF replaces a borate's OH, and 6 (47%) off on average for the rest. Against the NBS tables (Wagman et al., J. Phys. Chem. Ref. Data 11, Suppl. 2, 1982), ωB97M-V in SMD hydrates a lone HF 14 kJ/mol (43%) too weakly, and a water 4 kJ/mol (16%) too strongly, which by itself makes the side with HF too high.", "smiles": "F + [SiH3][GeH2][SiH3] >> [F][GeH2][SiH3] + [SiH4]", "free_energy_at_25_C_kJ_per_mol": {"ωB97M-V": -35.2, "PBE0-D3(BJ)": -17.0, "r²SCAN-D4": -30.0, "LC-ωPBE-D3(BJ)": -25.3, "CCSD(T)": -23.0, "ωB97M-V in C-PCM": -32.1}, "energy_without_thermal_terms_by_ωB97M-V_kJ_per_mol": -26.7}, "starts_in_the_search": 8653, "series": ["Ge–SiH₃, with H or SiH₃ on the centre, in which what changes is the number of SiH₃ groups on the centre", "Ge(SiH₃)–SiH₃, with H or OH on the centre, in which what changes is the number of OH groups on the centre", "Ge(SiH₃)–SiH₃, with H or F on the centre, in which what changes is the number of F groups on the centre", "MH₂ with two M′H₃ groups, one of which leaves, in which what changes is the elements M and M′", "GeH₂(SiH₃)–SiH₃ with each etchant"], "structures_ang": {"the separate cluster": ["Si -1.481 -1.152 -0.720", "Ge -0.502 0.791 0.270", "Si 1.864 0.550 0.514", "H -1.223 -2.344 0.131", "H -2.951 -0.991 -0.875", "H -0.888 -1.396 -2.061", "H -0.806 2.025 -0.609", "H -1.141 1.042 1.655", "H 2.465 1.764 1.126", "H 2.170 -0.618 1.382", "H 2.494 0.328 -0.813"], "the reactants' complex": ["Si -0.687 0.058 2.656", "Ge 1.197 0.677 1.318", "Si 2.700 -1.162 1.054", "F -2.583 -0.538 -0.395", "Cl 1.140 -0.962 -2.748", "O -0.523 1.577 -3.016", "O -0.865 -2.096 -0.813", "O -1.890 1.813 -0.984", "H -1.170 -1.296 2.282", "H -1.804 1.026 2.502", "H -0.286 0.027 4.088", "H 1.936 1.846 2.010", "H 0.739 1.183 -0.063", "H 1.964 -2.362 0.578", "H 3.317 -1.490 2.367", "H 3.788 -0.850 0.091", "H -1.773 -1.256 -0.576", "H -2.180 0.875 -0.719", "H 0.087 2.325 -3.127", "H 0.055 0.763 -2.941", "H -0.396 -2.322 0.007", "H -0.174 -1.710 -1.435", "H -1.263 1.725 -1.875", "H -1.329 2.150 -0.262"], "saddle 1": ["Si -1.724 -0.972 -0.531", "Ge -0.084 0.602 -1.273", "Si 1.164 -1.119 -2.811", "F -2.067 2.157 -0.222", "Cl 3.335 -0.153 -0.729", "O -1.704 2.154 2.157", "O 0.364 0.681 2.923", "O 1.224 -1.387 1.356", "H -2.963 -0.750 -1.315", "H -1.978 -0.770 0.912", "H -1.228 -2.348 -0.777", "H -0.421 1.475 -2.490", "H 0.703 1.363 -0.207", "H -0.152 -1.224 -3.498", "H 2.180 -0.624 -3.763", "H 1.511 -2.417 -2.201", "H -1.920 2.150 0.794", "H 1.776 -0.145 -1.465", "H -2.472 1.783 2.620", "H -0.925 1.578 2.414", "H 1.977 -1.090 0.804", "H 1.144 1.236 3.075", "H 1.577 -2.122 1.882", "H 0.682 -0.058 2.344"], "the products' complex": ["Si -1.216 0.413 1.820", "Ge -0.959 2.457 0.589", "Si 2.971 1.003 0.959", "F 0.357 2.080 -0.650", "Cl -2.948 -0.408 -1.427", "O -1.545 -3.055 -0.462", "O 0.849 -2.149 -1.284", "O -0.114 -0.017 -2.150", "H -0.520 -0.667 1.088", "H -0.585 0.598 3.151", "H -2.655 0.111 1.992", "H -0.318 3.639 1.335", "H -2.116 2.907 -0.314", "H 4.128 0.541 1.766", "H 3.390 2.149 0.117", "H 2.502 -0.111 0.102", "H 0.180 0.766 -1.611", "H -2.084 -2.280 -0.753", "H -1.883 -3.803 -0.979", "H 0.360 -0.892 -1.773", "H 1.415 -1.994 -0.510", "H 0.020 -2.581 -0.934", "H 1.884 1.422 1.877", "H -1.112 -0.130 -1.951"], "saddle 2": ["Si 0.375 -0.777 2.562", "Ge 1.004 1.135 1.268", "Si 2.381 1.299 -0.957", "F -2.384 -2.287 -0.274", "Cl 2.251 -1.766 -0.221", "O -1.240 0.950 -1.862", "O -0.568 -1.651 -1.714", "O -2.939 0.395 0.241", "H -0.425 -0.235 3.692", "H 1.590 -1.443 3.080", "H -0.453 -1.691 1.750", "H -0.160 1.941 0.677", "H 2.031 2.051 1.957", "H 2.094 2.752 -0.896", "H 1.819 0.697 -2.177", "H 3.817 1.035 -0.749", "H 0.302 -1.731 -1.265", "H 1.851 -0.082 0.071", "H -1.888 0.875 -1.119", "H -1.773 1.152 -2.646", "H -1.583 -2.050 -0.882", "H -0.723 -0.674 -1.845", "H -2.573 0.679 1.092", "H -2.807 -0.575 0.218"], "intermediate 1": ["Si 1.180 0.126 -2.789", "Ge -0.842 -0.076 -1.516", "Si -0.228 -2.921 -0.299", "F -2.255 -1.533 1.691", "Cl 1.967 -0.402 0.540", "O -0.475 -0.089 2.482", "O 1.345 2.674 0.452", "O -0.915 2.545 2.001", "H 1.952 1.279 -2.286", "H 0.727 0.376 -4.181", "H 1.920 -1.150 -2.718", "H -2.092 -0.649 -2.203", "H -1.174 0.876 -0.369", "H -1.481 -3.621 -0.643", "H 0.842 -3.135 -1.287", "H 0.178 -3.046 1.107", "H -1.519 -0.913 2.018", "H -0.621 -1.423 -0.444", "H 0.323 -0.227 1.915", "H -0.694 0.875 2.366", "H 1.591 1.718 0.429", "H 1.177 2.906 -0.475", "H -0.114 2.688 1.436", "H -0.791 3.121 2.770"], "held point 1": ["Si -0.524 1.893 -1.441", "Ge 0.386 1.692 0.764", "Si -1.790 0.905 2.884", "F 2.733 0.826 -1.488", "Cl -1.717 -1.014 0.152", "O -0.328 -2.061 -2.474", "O 1.032 -2.208 1.092", "O 2.096 -1.503 -1.330", "H -1.976 2.134 -1.298", "H 0.134 3.095 -2.013", "H -0.221 0.696 -2.241", "H 0.852 2.967 1.488", "H 1.091 0.443 1.282", "H -1.633 1.957 3.911", "H -1.121 1.595 1.651", "H -1.040 -0.318 3.197", "H 2.452 -0.152 -1.413", "H -0.567 -1.474 -3.208", "H -0.851 -1.725 -1.707", "H 1.824 -1.752 -0.409", "H 0.124 -1.886 0.875", "H 0.945 -3.172 1.157", "H -3.178 0.737 2.429", "H 1.277 -1.678 -1.861"]}, "run_times": ["search by a learned potential (OrbMol-v2) plus a model of solvation (24 atoms): 482 s on 32 vCPUs (Intel Xeon).", "convergence of saddles, with the descents to their ends, by B3LYP-D4 in C-PCM water, in PySCF, 3 runs (24 atoms): 471 to 902 s each on 8 vCPUs (AMD EPYC).", "relaxation of the lowest candidates by B3LYP-D4 in C-PCM water, in PySCF, 3 runs (24 atoms): 367 to 528 s each on 8 vCPUs (AMD EPYC, Intel Xeon).", "vibrations by B3LYP-D4 in C-PCM water, in PySCF, 6 runs (24 atoms): 500 to 815 s each on 16 vCPUs (AMD EPYC, Intel Xeon).", "search by a learned potential (OrbMol-v2) plus a model of solvation, 2 runs (11 to 13 atoms): 19 to 255 s each on 16 vCPUs (AMD EPYC, Intel Xeon).", "relaxation of the lowest candidates by B3LYP-D4 in C-PCM water, in PySCF, 5 runs (2 to 13 atoms): 12 to 258 s each on 4 vCPUs (AMD EPYC).", "vibrations by B3LYP-D4 in C-PCM water, in PySCF, 5 runs (2 to 13 atoms): 7 to 166 s each on 4 vCPUs (AMD EPYC, Intel Xeon).", "search by a learned potential (OrbMol-v2) plus a model of solvation, 3 runs (2 to 8 atoms): 11 to 25 s each on 4 vCPUs (AMD EPYC).", "def2-TZVPD single points in PySCF, in four functionals in SMD water, and in ωB97M-V also in C-PCM and a vacuum, 11 runs (2 to 24 atoms): 11 to 896 s each on 4 vCPUs (AMD EPYC, Intel Xeon)."]}